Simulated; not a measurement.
{"formula": "SrSeO4", "space_group": "P2_1/c", "property": "band gap", "method": {"name": "HSE06, without phonons or spin–orbit coupling, but for the values that name the coupling", "program": "dft"}, "notes": ["Coordinates of k are in the reciprocal axes of the conventional cell."], "structure": {"cell": {"a": 6.87, "b": 7.355, "c": 8.665, "beta": 127.01}, "sites": [["Sr", "4e", 0.1789, 0.1568, 0.2796], ["Se", "4e", 0.3085, 0.6649, 0.1935], ["O", "4e", 0.1164, 0.6622, 0.6147], ["O", "4e", 0.1913, 0.5047, 0.2469], ["O", "4e", 0.3288, 0.6098, 0.0194], ["O", "4e", 0.4109, 0.2152, 0.1241]], "relaxed_in": "r²SCAN", "starting_structure": "a measured one from the Crystallography Open Database"}, "values": {"band_gap_eV": 5.97, "gap_type": "indirect, but nearly direct", "valence_top_at": "zone-boundary point k = (0.5, 0, 0)", "conduction_bottom_at": "Γ", "least_direct_gap_eV": 5.99, "least_direct_gap_at": "Γ", "band_gap_with_spin_orbit_eV": 5.97}, "ground_state": {"method": "r²SCAN", "program": "dft", "energy_above_hull_meV_per_atom": 0, "band_gap_eV": 4.67, "magnetic_order": "none"}, "notes_on_the_results": {"notes": ["Spin–orbit coupling doesn't change the gap in r²SCAN on this structure, and so is taken not to change HSE06's."], "on_the_method": {"known_error": "In our tests on crystals other than halides to which it gave 4 to 6 eV, HSE06 missed 14 measured band gaps by 0.4 eV on average, nearly always too narrow, and 28 edges of absorption by as much, either way."}}, "run_times": {"this_property": ["HSE06 single point with band energies (24 atoms, 20 k-points, bands at 1 k-point): 67 s on 16 vCPUs (AMD EPYC).", "r²SCAN+SOC single point with band energies (24 atoms, 36 k-points, with a search for the band edges): 11 min on 16 vCPUs (AMD EPYC).", "Together these used 3.2 vCPU-hours.", "Of these, the runs added for a study of the band edges with spin–orbit coupling used 2.9 vCPU-hours."]}}